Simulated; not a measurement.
{"title": "On MnCl₂(10-14), one Mn atom takes 1 hfac in exchange for the surface's halide", "sort": "ligand exchange", "process": "A model of a step in thermal atomic layer etching. Materials and reagents are varied systematically, so this pair needn't be a known or workable etch.", "surface": "MnCl₂(10-14). The reacting atom is one of the top Mn atoms, chosen for its low coordination. It starts with 5 Cl as neighbours, of which no Cl is terminal.", "notation": "Each energy is that of its equation's right side less the left, so it's negative where energy is released. What isn't in square brackets is a gas. hfac is hexafluoroacetylacetonate.", "series": [{"series": "On chlorides, heavier halides and chlorinated surfaces, a metal atom takes 1 hfac in exchange for the surface's halide", "what_changes": "the surface", "here": "MnCl₂(10-14)"}, {"series": "On the (10-14) face of a dichloride of the CdCl₂ type, a metal atom takes 1 hfac in exchange for the surface's halide", "what_changes": "the compound", "here": "MnCl₂"}, {"series": "On MnCl₂(10-14), one Mn atom takes 1 of an anionic ligand in exchange for the surface's halide", "what_changes": "the ligand", "here": "hfac"}, {"series": "On MnCl₂(10-14), one Mn atom takes one hfac after another", "what_changes": "their number", "here": 1}], "method": {"slab": "The slab was cut from the crystal, at r²SCAN+rVV10's lattice, as a stoichiometric and nonpolar one whose ending the learned potential PET-MAD chose. Both its sides were relaxed in r²SCAN+rVV10 before its lowest atoms were held. Its ions start in high spin, all parallel. The searches for lower electronic states keep that order, and no Hubbard U is used. For this record DFT relaxed all but the 18 held atoms of the slab's 72 (Mn₂₄Cl₄₈), in a periodic cell of 13.15 by 13.15 Å at 66° (1.58 nm²) that is 27.5 Å high.", "dft": "Plane-wave PAW DFT in our DFT code, with a cutoff of 570 eV (around which the plane waves fade out), the Γ point alone, Gaussian smearing of 0.02 eV and a dipole correction. Each gas is one molecule in a box, at the same cutoff. Structures were converged on r²SCAN+rVV10's own forces, to 0.03 eV/Å unless a doubt says otherwise, by our optimiser, in which a learned potential only chooses the next point. Each energy is then a single point with a search for lower electronic states, magnetic ones included. The values in HSE06-D3(BJ), rev-vdW-DF2, RPBE and ωB97M-V are such single points on r²SCAN+rVV10's structures, and not those methods' own minima or saddles. RPBE has no dispersion term, so can put a state that dispersion binds, as it does a large adsorbed molecule, far too high.", "search": "Each changed surface was searched with the potential PET-MAD-S 1.6, learned from r²SCAN without spin, with D3(BJ) added, in 144 to 480 relaxations from random starts, short hot dynamics, ligands placed anew and hops of anions. That potential was shown Mg in place of Mn. The lowest forms were then annealed and ranked again by a second learned potential, for further starts. Only forms in which every ligand is whole and bonded to the reacting atom, and no other metal atom has moved by over 1.6 Å, were counted. Those counts include a deeper search, from new starts and with more moves of anions, for the surface without its Mn atom and 2 Cl. The vacancy was also searched without the limit on moves, which gained 0.1 eV at most. Molecules' shapes and spins were searched with the learned potential OrbMol-v2. DFT relaxed the lowest one or few of each, and its own lowest is given. A lower form may exist.", "crystal": "The bulk crystal is MnCl₂ in the space group R-3m, relaxed in r²SCAN+rVV10, with a 7×7×7 mesh of k-points. It starts as a ferromagnet, and its largest moment in μB ends at 4.6 in HSE06-D3(BJ), 4.6 in RPBE, 4.5 in rev-vdW-DF2, 4.6 in r²SCAN+rVV10 and 4.6 in ωB97M-V."}, "known_errors": ["This sort missed our check against the temperatures at which chlorosilanes and TiCl₄ begin to etch fluoride powders, which tests only an order. Over 17 cases, the energy of an atom's whole removal from one flat face in r²SCAN+rVV10 put 28 of 38 like pairs (74%) in the measured order, where the mark was 75% and chance gives 50%. Those cases rest on seven slabs, and no other ligand or sort of surface was tested.", "A search with twice the effort and another seed led DFT to a form of one of the changed surfaces over 0.1 eV lower in 11 of 46 repeated cases (by up to 1.33 eV). Those repeats were made without any deeper search. On halides, slabs with 1.5 to 2.1 times the atoms changed 12 cases' energies by 0.076 eV on average (2.1% of their mean size), and by at most 0.22. VASP, on the same structures and where it found the same total moments, changed 26 cases' energies by 0.035 eV on average (1.3% of their mean size), and by at most 0.18. A finer k-mesh changed 24 cases' energies by 0.007 eV on average (0.2% of their mean size), and by at most 0.08.", "With two or more ligands on the atom, one search alone can miss a far lower form. ", "Molecules and crystals passed our check of the changes between like cases, against measured or tabulated enthalpies, which include the vibrations that these energies lack. r²SCAN+rVV10's mean errors, with their shares of the enthalpies' mean size, were 0.17 eV (5%) for 19 sublimations of halides, 0.10 eV (9%) for 13 gaseous dimers and adducts, 0.31 eV (33%) for 9 gas reactions that each exchange two to four F for Cl (half of it from InF₃ alone) and 0.33 eV (35%) for 4 reactions that form gaseous acetylacetonates. In the first two groups its values mostly lie above the enthalpies. On r²SCAN+rVV10's structures the four shares were 4, 8, 50 and 52% in HSE06-D3(BJ); 11, 10, 39 and 46% in rev-vdW-DF2; 43, 42, 41 and 53% in RPBE; 4, 5, 35 and 24% in ωB97M-V.", "Energies are electronic ones, extrapolated to no smearing, with no zero-point, thermal or entropy terms and no spin–orbit coupling. They hold for this slab and coverage, and the slab's size wasn't varied for this case.", "These are differences between minima. No barrier was calculated, nor any decomposition of the ligands, and each gas is the one written molecule, though some would condense or form larger ones."], "values": [{"quantity": "energy to take up the last ligand from its acid", "definition": "[the starting surface] + Hhfac → [the surface with 1 hfac on its Mn atom and 1 Cl fewer] + HCl", "eV": {"r²SCAN+rVV10": 0.27, "HSE06-D3(BJ)": 0.44, "rev-vdW-DF2": 0.38, "RPBE": 0.91, "ωB97M-V": 0.25}, "agreement": "The 4 methods with dispersion agree on the sign, and span 0.19 eV, or 70% of r²SCAN+rVV10's value. RPBE, without dispersion, has the same sign as r²SCAN+rVV10."}, {"quantity": "energy for the atom to leave with its ligands", "definition": "[the surface with 1 hfac on its Mn atom and 1 Cl fewer] → [the surface without its Mn atom and 2 Cl] + MnCl(hfac)", "eV": {"r²SCAN+rVV10": 2.36, "HSE06-D3(BJ)": 2.42, "rev-vdW-DF2": 1.82, "RPBE": 0.18, "ωB97M-V": 2.6}, "agreement": "The 4 methods with dispersion agree on the sign, and span 0.78 eV, or 33% of r²SCAN+rVV10's value. RPBE, without dispersion, has the same sign as r²SCAN+rVV10."}, {"quantity": "energy for the atom to leave as its plain halide", "definition": "[the starting surface] → [the surface without its Mn atom and 2 Cl] + MnCl₂", "eV": {"r²SCAN+rVV10": 2.81, "HSE06-D3(BJ)": 3.01, "rev-vdW-DF2": 2.31, "RPBE": 1.07, "ωB97M-V": 3.09}, "agreement": "The 4 methods with dispersion agree on the sign, and span 0.78 eV, or 28% of r²SCAN+rVV10's value. RPBE, without dispersion, has the same sign as r²SCAN+rVV10."}, {"quantity": "energy of the whole removal from this site", "definition": "[the starting surface] + Hhfac → [the surface without its Mn atom and 2 Cl] + MnCl(hfac) + HCl", "eV": {"r²SCAN+rVV10": 2.63, "HSE06-D3(BJ)": 2.86, "rev-vdW-DF2": 2.2, "RPBE": 1.09, "ωB97M-V": 2.85}, "agreement": "The 4 methods with dispersion agree on the sign, and span 0.66 eV, or 25% of r²SCAN+rVV10's value. RPBE, without dispersion, has the same sign as r²SCAN+rVV10."}, {"quantity": "energy of the whole removal from the bulk crystal", "definition": "[one Mn atom's share of the bulk crystal] + Hhfac → MnCl(hfac) + HCl", "eV": {"r²SCAN+rVV10": 2.11, "HSE06-D3(BJ)": 2.26, "rev-vdW-DF2": 1.79, "RPBE": 0.89, "ωB97M-V": 2.23}, "agreement": "The 4 methods with dispersion agree on the sign, and span 0.47 eV, or 22% of r²SCAN+rVV10's value. RPBE, without dispersion, has the same sign as r²SCAN+rVV10."}], "states": {"about": "All of these are r²SCAN+rVV10's, unless a key names another method. An atom's number is its place in the cell, and a bonded neighbour is any atom within about 1.3 times the sum of the covalent radii. Atoms' moments are Hirshfeld's. A slab's gap and edges are those of the whole thin slab at its k-points, surface states and underside included, so they aren't the material's own. Where a molecule has no bound empty level, its LUMO is a state of its box. The dipole is the whole cell's, and is positive where its positive end is on top. Numbers differ from state to state. Positions are those of the reacting atom, its ligands and their bonded neighbours, or of the atoms around a vacancy, with the vacuum along +z.", "each": [{"state": "the starting surface", "formula": "Mn₂₄Cl₄₈", "bonded_neighbours_Å": {"Mn10": "Cl62 2.41, Cl61 2.41, Cl28 2.46, Cl59 2.59, Cl60 2.59"}, "bonds_that_tie_it_to_the_surface_Å": {"Mn10": [2.41, 2.41, 2.46, 2.59, 2.59]}, "bader_charges_e": {"Mn10": 1.41}, "moments_muB": {"cell": 120.0, "Mn10": 4.63, "sizes on the other Mn": "4.61 to 4.63"}, "gap_eV": {"r²SCAN+rVV10": 2.5, "HSE06-D3(BJ)": 4.2}, "band_edges_from_the_vacuum_eV": {"r²SCAN+rVV10": {"highest_filled": -6.2, "lowest_empty": -3.71}, "HSE06-D3(BJ)": {"highest_filled": -7.09, "lowest_empty": -2.89}}, "dipole_e_Å": 0.0, "positions_Å": "Mn10 12.88 0.41 13.81; Cl28 13.06 0.14 11.37; Cl59 15.41 -0.12 13.95; Cl60 12.34 -2.12 13.95; Cl61 13.61 2.65 14.31; Cl62 10.54 0.65 14.31"}, {"state": "the surface with 1 hfac on its Mn atom and 1 Cl fewer", "formula": "Mn₂₄C₅HO₂Cl₄₇F₆", "other_starts_relaxed_by_dft_lie_higher_by_eV": [0.0, 0.02, 0.16, 0.16], "bonded_neighbours_Å": {"Mn10": "O84 2.06, Cl61 2.47, Cl28 2.56, Cl59 2.57, Cl60 2.58"}, "bonds_that_tie_it_to_the_surface_Å": {"Mn10": [2.47, 2.56, 2.57, 2.58]}, "ligands'_bonds_to_metal_atoms_Å": ["hfac: O72–Mn10 2.32, O72–Mn15 2.20, O84–Mn10 2.06"], "rise_from_its_starting_place_Å": 0.38, "bader_charges_e": {"Mn10": 1.49, "O72": -1.27, "O84": -1.21, "sum over the ligands": -0.84}, "moments_muB": {"cell": 120.0, "Mn10": 4.59, "sizes on the other Mn": "4.60 to 4.64"}, "gap_eV": {"r²SCAN+rVV10": 2.01, "HSE06-D3(BJ)": 3.28}, "band_edges_from_the_vacuum_eV": {"r²SCAN+rVV10": {"highest_filled": -6.22, "lowest_empty": -4.21}, "HSE06-D3(BJ)": {"highest_filled": -7.1, "lowest_empty": -3.83}}, "dipole_e_Å": -0.01, "positions_Å": "Mn10 13.08 0.08 14.19; Mn15 9.92 -1.73 13.94; Cl28 13.04 0.08 11.63; Cl59 15.63 -0.17 13.96; Cl60 12.35 -2.38 13.97; Cl61 13.55 2.51 14.24; O72 10.86 0.03 14.86; C73 10.56 0.72 15.90; C74 9.09 1.15 16.05; F75 8.50 1.22 14.86; F76 8.44 0.24 16.79; F77 8.97 2.33 16.66; C78 11.40 1.08 16.94; C79 12.72 0.62 17.05; C80 13.53 0.98 18.32; F81 13.93 -0.14 18.94; F82 12.82 1.71 19.19; F83 14.61 1.68 17.97; O84 13.35 -0.07 16.23; H85 10.99 1.69 17.73"}, {"state": "Hhfac", "formula": "C₅H₂O₂F₆", "bonded_neighbours_Å": {"H1": "O14 1.01"}, "bader_charges_e": {"H1": 0.65, "O14": -1.16}}, {"state": "HCl", "formula": "HCl", "bonded_neighbours_Å": {"H1": "Cl2 1.28"}, "bader_charges_e": {"H1": 0.29, "Cl2": -0.29}}, {"state": "the surface without its Mn atom and 2 Cl", "formula": "Mn₂₃Cl₄₆", "bonded_neighbours_Å": {"Cl27": "Mn22 2.41, Mn23 2.41", "Cl58": "Mn21 2.30, Mn22 2.53", "Cl59": "Mn14 2.30, Mn23 2.53", "Mn22": "Cl27 2.41, Cl58 2.53, Cl52 2.53, Cl57 2.61, Cl48 2.61, Cl46 2.66", "Mn23": "Cl27 2.41, Cl59 2.53, Cl52 2.53, Cl44 2.61, Cl55 2.61, Cl50 2.66", "Mn21": "Cl58 2.30, Cl63 2.35, Cl57 2.43, Cl56 2.44", "Mn14": "Cl59 2.30, Cl60 2.35, Cl44 2.43, Cl45 2.44"}, "moments_muB": {"cell": 115.0, "sizes on the other Mn": "4.60 to 4.63"}, "gap_eV": {"r²SCAN+rVV10": 2.47, "HSE06-D3(BJ)": 4.17}, "dipole_e_Å": 0.17, "positions_Å": "Mn14 9.83 -2.12 13.86; Mn21 16.43 2.19 13.86; Mn22 15.44 -0.28 11.58; Mn23 12.49 -2.21 11.58; Cl27 13.07 0.13 11.41; Cl58 15.49 0.10 14.08; Cl59 12.12 -2.10 14.08"}, {"state": "MnCl(hfac)", "formula": "MnC₅HO₂ClF₆", "other_starts_relaxed_by_dft_lie_higher_by_eV": [0.05], "bonded_neighbours_Å": {"Mn1": "O15 2.01, O3 2.01, Cl2 2.18"}, "bader_charges_e": {"Mn1": 1.44, "Cl2": -0.67, "O3": -1.22, "O15": -1.22}, "moments_muB": {"molecule": 5.0, "Mn1": 4.65, "Cl2": 0.14}, "homo_lumo_gap_eV": {"r²SCAN+rVV10": 1.9, "HSE06-D3(BJ)": 3.36}, "positions_Å": "Mn1 6.88 7.78 10.54; Cl2 6.03 6.35 11.95; O3 7.07 9.78 10.44; C4 7.60 10.46 9.53; C5 7.56 11.98 9.79; F6 8.20 12.25 10.93; F7 6.29 12.38 9.91; F8 8.14 12.68 8.81; C9 8.20 9.99 8.36; C10 8.27 8.63 8.07; C11 8.95 8.17 6.77; F12 9.99 7.38 7.05; F13 9.39 9.20 6.03; F14 8.08 7.48 6.02; O15 7.83 7.67 8.77; H16 8.62 10.70 7.66"}, {"state": "MnCl₂", "formula": "MnCl₂", "bonded_neighbours_Å": {"Mn1": "Cl2 2.16, Cl3 2.16"}, "bader_charges_e": {"Mn1": 1.31, "Cl3": -0.66}, "moments_muB": {"molecule": 5.0, "Mn1": 4.75, "Cl2": 0.13, "Cl3": 0.13}}]}, "run_times": ["r²SCAN+rVV10 relaxation in our DFT code, with the learned potential PET-MAD choosing the steps, 8 runs (69 to 85 atoms): 179 to 1,535 s each on 16 vCPUs (AMD EPYC, Intel Xeon).", "r²SCAN+rVV10 single point in our DFT code, with a search for lower electronic states, 8 runs (69 to 85 atoms): 123 to 544 s each on 16 vCPUs (AMD EPYC, AMD EPYC 9755, Intel Xeon).", "search for low forms with the learned potential PET-MAD and D3(BJ), 5 runs (69 to 85 atoms): 584 to 1,474 s each on 16 vCPUs (AMD EPYC, Intel Xeon).", "search for low forms with the learned potential PET-MAD and D3(BJ) (72 atoms): 858 s on 32 vCPUs (AMD EPYC).", "rev-vdW-DF2 single point in our DFT code, with a search for lower electronic states, 4 runs (69 to 85 atoms): 45 to 146 s each on 16 vCPUs (AMD EPYC, Intel Xeon).", "RPBE single point in our DFT code, with a search for lower electronic states, 4 runs (69 to 85 atoms): 33 to 79 s each on 16 vCPUs (AMD EPYC).", "HSE06-D3(BJ) single point in our DFT code, with a search for lower electronic states, 3 runs (69 to 72 atoms): 20 to 24 s each on one H200.", "ωB97M-V single point in our DFT code, with a search for lower electronic states, 2 runs (69 to 72 atoms): 53 to 66 s each on one H200.", "anneals by molecular dynamics, and relaxations with a learned potential, and not DFT, 3 runs (69 to 85 atoms): 101 to 159 s each on one shared H100.", "HSE06-D3(BJ) single point in our DFT code, with a search for lower electronic states (85 atoms): 605 s on 16 vCPUs (AMD EPYC).", "a run of our DFT code that needed more memory (85 atoms): 2,136 s on 16 vCPUs (Intel Xeon).", "ωB97M-V single point in our DFT code, with a search for lower electronic states, 2 runs (69 to 85 atoms): 72 to 90 s each on one H100.", "search for a molecule's low forms with the learned potential OrbMol-v2, 4 runs (2 to 16 atoms): 9 to 176 s each on 8 vCPUs (AMD EPYC, Intel Xeon).", "r²SCAN+rVV10 relaxation of a molecule in our DFT code, with the learned potential OrbMol-v2 choosing the steps, 5 runs (2 to 16 atoms): 13 to 268 s each on 16 vCPUs (AMD EPYC, Intel Xeon).", "r²SCAN+rVV10 single point of a molecule in our DFT code, with a search for lower electronic states, 3 runs (15 to 16 atoms): 29 to 187 s each on 16 vCPUs (AMD EPYC, AMD EPYC 9755).", "rev-vdW-DF2 single point of a molecule in our DFT code, with a search for lower electronic states, 2 runs (15 to 16 atoms): 20 to 93 s each on 16 vCPUs (AMD EPYC, Intel Xeon).", "RPBE single point of a molecule in our DFT code, with a search for lower electronic states, 2 runs (15 to 16 atoms): 13 to 23 s each on 16 vCPUs (AMD EPYC).", "HSE06-D3(BJ) single point of a molecule in our DFT code, with a search for lower electronic states, 2 runs (3 to 15 atoms): 15 to 19 s each on one H200.", "ωB97M-V single point of a molecule in our DFT code, with a search for lower electronic states, 2 runs (3 to 15 atoms): 22 to 23 s each on one H200.", "r²SCAN+rVV10 single point of a molecule in our DFT code, with a search for lower electronic states, 2 runs (2 to 3 atoms): 37 to 61 s each on 8 vCPUs (AMD EPYC).", "rev-vdW-DF2 single point of a molecule in our DFT code, with a search for lower electronic states, 2 runs (2 to 3 atoms): 21 to 35 s each on 8 vCPUs (AMD EPYC).", "RPBE single point of a molecule in our DFT code, with a search for lower electronic states, 2 runs (2 to 3 atoms): 9 to 20 s each on 8 vCPUs (AMD EPYC).", "HSE06-D3(BJ) single point of a molecule in our DFT code, with a search for lower electronic states (2 atoms): 17 s on 8 vCPUs (AMD EPYC).", "ωB97M-V single point of a molecule in our DFT code, with a search for lower electronic states (2 atoms): 60 s on 8 vCPUs (AMD EPYC).", "HSE06-D3(BJ) single point of a molecule in our DFT code, with a search for lower electronic states (16 atoms): 232 s on 16 vCPUs (Intel Xeon).", "ωB97M-V single point of a molecule in our DFT code, with a search for lower electronic states (16 atoms): 270 s on 16 vCPUs (AMD EPYC).", "r²SCAN+rVV10 single point of the bulk crystal in our DFT code, with a search for lower electronic states (3 atoms): 7 s on 16 vCPUs (AMD EPYC).", "rev-vdW-DF2 single point of the bulk crystal in our DFT code, with a search for lower electronic states (3 atoms): 6 s on 16 vCPUs (AMD EPYC).", "RPBE single point of the bulk crystal in our DFT code, with a search for lower electronic states (3 atoms): 6 s on 16 vCPUs (AMD EPYC).", "HSE06-D3(BJ) single point of the bulk crystal in our DFT code, with a search for lower electronic states (3 atoms): 14 s on one H100.", "ωB97M-V single point of the bulk crystal in our DFT code, with a search for lower electronic states (3 atoms): 23 s on one H200."]}